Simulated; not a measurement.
{"property": "migration barrier, by several methods", "host": "GaN", "host_structure": "wurtzite", "defect": "interstitial P", "charge": 3, "unpaired_electrons": 0, "definition": "The highest point of the lowest path that was found on which the guest can travel without end in at least one direction, counted from the defect's lowest form (a form is a relaxed local minimum), at a fixed charge and spin. As for diffusion in equilibrium, the path needn't pass through that form, though a guest that starts there has to get out of it first. The guest may take a host atom's site while that atom stays beside it (within 3.3 Å for the lowest form, unless the path has a lower one, and about 4.7 Å on the way, or 0.3 Å more in the larger cell). It leaves out the energy to form the defect, and any trapping at others. That path is r²SCAN's, for travel within the (0 0 1) plane. A rough first look in r²SCAN tried the charges +5, +3, +1 and −1. This one was taken as the lowest of those over part of the gap. It needn't be the stable one at a given Fermi level.", "in_every_method": "The structures are r²SCAN's, in fixed supercells on the host's r²SCAN lattice, and the other methods' values are at those. A method shares the doubts of those that it builds on. There is no zero-point, thermal or spin–orbit term, and the two functionals have no added dispersion term. The values are for supercells with no spin polarisation, and a state with opposite moments on two parts of the defect can be lower. A charged cell has a uniform background, and no correction, which would nearly cancel in a barrier.", "check_against_measurements": "Only the two functionals were set against measurements of anything like this defect. The search can miss a lower form or path, which no later method would mend, and a measured barrier can include trapping or be along a harder direction.", "methods": [{"method": "r²SCAN", "program": "dft", "how": "Plane-wave PAW DFT, on the host's r²SCAN lattice, with the supercell fixed and all atoms free. Forms were relaxed from many starts and joined by climbing-image elastic bands, in r²SCAN at 420 eV, in 96 sites with one mean-value k-point. The search then went on from its low forms and hops in 300 sites with one mean-value k-point. In all it took 132 relaxations and 120 bands in r²SCAN. r²SCAN's barrier is from single points on the deciding structures, at 520 eV with 2×2×2 k-points. Those runs were made earlier, and aren't among the times below.", "known_error": "It missed 10 loosely measured barriers of interstitials, most in nitrides, by 0.43 eV on average (at worst 1.15 too low).", "barrier_eV": 0.99}, {"method": "HSE06", "program": "dft", "how": "r²SCAN's value, plus the change from r²SCAN to HSE06 in self-consistent single points, in 96 sites at 520 eV with one mean-value k-point.", "known_error": "With its own structures it did about as well as r²SCAN on those.", "barrier_eV": 1.24}, {"method": "RPA+ on r²SCAN's orbitals", "program": "dft", "how": "r²SCAN's value, plus the change from r²SCAN to exact exchange with random-phase correlation and a local short-range correction, evaluated once on r²SCAN's orbitals. That is for the whole cell of 96 sites at 500 eV, without the cores' correlation, at the one k-point (½, ½, 0).", "known_error": "It wasn't checked on this sort of defect, and was no nearer than r²SCAN to other guests' measured barriers. Another k-point moved its change by up to 0.24 eV in a test with a small gap, and by 0.03 or less in four others.", "barrier_eV": 1.11, "each_run_with_its_scf": ["29.0 minutes on 32 vCPUs, with 28 GiB", "32.2 minutes on 32 vCPUs, with 28 GiB"]}, {"method": "RPA+ on HSE06's orbitals", "program": "dft", "how": "HSE06's value, plus the change from HSE06 to exact exchange with random-phase correlation and a local short-range correction, evaluated once on HSE06's orbitals. That is for the whole cell of 96 sites at 500 eV, without the cores' correlation, at the one k-point (½, ½, 0).", "known_error": "It wasn't checked on this sort of defect, and was no nearer than r²SCAN to other guests' measured barriers. Other k-points moved its change by up to 0.05 eV in five hops in Si and Ge.", "barrier_eV": 1.14, "each_run_with_its_scf": ["35.9 minutes on 32 vCPUs, with 36 GiB", "42.2 minutes on 32 vCPUs, with 36 GiB"]}, {"method": "CCSD(T) embedded in RPA+", "program": "dft", "how": "The value in RPA+ on HSE06's orbitals, plus the change when coupled cluster with singles, doubles and perturbative triples replaces it for 60 electrons on and around 1 P, 1 Ga and 6 N, in the same cell and at the same k-point. It keeps about 8 to 11 virtual natural orbitals for each occupied one, with an MP2 correction for more. The rest of the crystal stays in RPA+.", "known_error": "It wasn't checked on this sort of defect, and was no nearer than r²SCAN to other guests' measured barriers. A larger region or more virtual orbitals moved it by up to 0.03 eV in five simple closed-shell hops.", "barrier_eV": 1.18, "each_run_with_its_scf_and_rpa": ["90.6 minutes on 32 vCPUs, with 38 GiB", "79.8 minutes on 32 vCPUs, with 43 GiB"]}], "warnings_in_those_runs": {"correlation_precision": "With these settings, the correlated method runs partly below double precision."}, "structures": {"about": "r²SCAN's places in the smaller cell, in Å, of the atoms near the change, at the minimum and then at the saddle, where like atoms are paired by nearness. The saddle needn't lie beside the minimum, so the arrows needn't show a single hop, and an atom's periodic image may be nearer to the guest than the place that is shown. A star marks CCSD(T)'s region.", "unit_cell_ang": [[3.183, 0.0, 0.0], [-1.591, 2.757, 0.0], [0.0, 0.0, 5.183]], "supercell_ang": [[0.0, 0.0, -10.367], [9.549, -5.513, 0.0], [-9.549, -5.513, 0.0]], "atoms": ["P* 0.00 0.00 0.00 → -0.79 0.98 -0.80", "Ga* -1.58 0.91 -1.65 → -2.18 0.42 -2.44", "N* -1.39 0.80 0.64 → -1.41 1.11 0.68", "N* 0.01 1.90 -2.11 → 0.05 1.97 -1.77", "N* 1.40 0.80 0.63 → 1.63 0.94 0.62", "N* 0.01 -1.62 0.63 → 0.01 -1.81 0.54", "N* -1.64 -0.96 -2.11 → -1.69 -1.36 -2.31", "N* -3.19 1.84 -2.03 → -3.33 1.85 -2.15", "N -1.59 0.92 -4.60 → -1.63 0.85 -4.43", "Ga 1.60 0.91 -1.64 → 1.78 0.86 -1.32", "Ga 0.01 -1.85 -1.64 → -0.01 -1.88 -1.43", "Ga 0.01 2.08 1.42 → 0.21 2.02 1.43", "Ga -1.79 -1.05 1.42 → -1.57 -0.98 1.24", "Ga 1.81 -1.04 1.41 → 1.62 -0.91 1.21", "Ga -1.62 -0.95 -4.06 → -1.58 -1.24 -4.24", "Ga -3.20 1.84 -4.00 → -3.34 1.95 -4.14", "Ga -3.21 -1.86 -1.42 → -3.25 -2.00 -1.40", "N 1.66 -0.96 -2.11 → 1.58 -0.92 -2.03", "Ga -4.76 0.90 -1.40 → -4.85 0.90 -1.38", "N -4.78 -0.93 -2.02 → -4.75 -0.93 -2.05", "Ga 0.01 3.71 -1.42 → 0.05 3.85 -1.29", "Ga 0.01 1.87 -4.06 → 0.02 1.83 -4.02", "Ga -3.16 3.67 -1.40 → -3.16 3.67 -1.39", "N 0.01 3.73 0.55 → 0.06 3.76 0.64"]}, "run_times": ["r²SCAN single point, in the DFT code, 2 runs (97 atoms): 10 to 11 s each on 16 vCPUs (AMD EPYC).", "HSE06 single point, in the DFT code, 2 runs (97 atoms): 48 to 56 s each on 16 vCPUs (AMD EPYC).", "RPA+ single point on r²SCAN's orbitals, in the DFT code, 2 runs (97 atoms): 1,743 to 1,932 s each on 32 vCPUs (AMD EPYC).", "RPA+ single point on HSE06's orbitals, in the DFT code, 2 runs (97 atoms): 2,158 to 2,535 s each on 32 vCPUs (AMD EPYC).", "CCSD(T) within RPA+ single point on HSE06's orbitals, in the DFT code, 2 runs (97 atoms): 4,787 to 5,439 s each on 32 vCPUs (AMD EPYC)."]}